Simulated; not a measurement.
{"material": "R32 Ni₃Se₂(10-11) on Fm-3m Ir(100)", "family": "joints between two conductors", "design": {"substrate": "Ir", "film": "Ni3Se2", "fit": 1}, "method": "One abrupt interface between two stoichiometric slabs in vacuum, at 0 K, with the film strained to the substrate. Indices are on the axes of each space group's standard setting. Each crystal was relaxed beforehand in r²SCAN+rVV10 in VASP. The learned potential PET-MAD ranked its faces and endings, and with D3 chose the arrangement, and but for magnetic metals and some other magnets set the film's thinning and inner displacements and each slab's far face, which DFT holds as they are. r²SCAN+rVV10 in our DFT code (PAW, 480 eV, dipole correction) relaxed up to 6 Å on each side of the interface, and the same atoms of each slab alone, for up to three pairs of endings. The values are those of the pair with the highest work of separation less the cost of its two cuts, which is the potential's less what the bare slabs gain in DFT.", "check_against_measurements": {"summary": "The works were compared with published values for 30 pairs. The 6 pairs of solid elements, whose values rest on estimated surface energies, were 0.27 J/m² off (root mean square), but the 24 of a metal on a carbide, nitride or boride, mostly measured as liquid drops and then raised by 28% (the median by which the solid metals' calculated surface energies exceed their liquids' measured surface tensions), were 1.3 J/m² too high on average, and their differences hardly beat predicting none (1.15 against 1.26 J/m²). The work functions of 41 faces, nearly all of elements, were 0.31 eV off, and 0.11 eV too low on average. Works between other compounds, and the distance, are unchecked. About a fifth of the library was added after this comparison: most of its magnets, ordered alloys and semimetals, every crystal of over 24 atoms, and those with Pr, Nd or a noble gas.", "properties": {"work of separation": {"bar": "missed, with an error in a change of 1.18 J/m², against a bar of 0.45 and 1.44 for predicting no change", "least_change_taken_as_resolved": "1.45 J/m²"}, "contact potential": {"bar": "missed, with an error in a change of 0.41 eV, against a bar of 0.30 and 0.82 for predicting no change", "least_change_taken_as_resolved": "0.45 eV"}}}, "warnings": ["Nothing tests how far the two crystals would react in time, or whether this interface could be grown. Other faces, endings or oxygen contents can give very different values."], "substrate": {"formula": "Ir", "space_group": "Fm-3m", "lattice_lengths_A": [3.833, 3.833, 3.833], "face": "(100)", "cells_in_the_ending": 1, "outer_planes_before_relaxing": "Ir, Ir at 1.9 Å", "bare_work_function_eV": 5.74}, "film": {"formula": "Ni3Se2", "space_group": "R32", "lattice_lengths_A": [5.96, 5.96, 7.173], "face": "(10-11)", "cells_in_the_ending": 1, "outer_planes_before_relaxing": "NiSe, Ni at 1.1 Å, NiSe at 2.1 Å", "on_the_relaxed_bare_face": "each element's outermost atom lies at a depth of 0.0 Å for Se and 0.3 Å for Ni", "note": "The lattice lengths are the unstrained crystal's, and the bare levels the strained film's.", "bare_work_function_eV": 4.64}, "fit": "2 cells of Ni₃Se₂(10-11) on 5 of Ir(100), with [1-210] along [01-3], in 36.7 Å² and 65 atoms; the film is strained by +2.9% and +1.7% in the plane and −2.0% along its normal", "values": {"work_of_separation_J_per_m2": 3.01, "shortest_distance_across_A": 2.42, "contact_potential_eV": -1.1}, "standard_errors": {}, "definitions": {"work_of_separation_J_per_m2": "The energy to part the interface into two relaxed slabs, with the film still strained.", "shortest_distance_across_A": "The shortest distance between an atom of the substrate and one of the film.", "contact_potential_eV": "The film's work function less the substrate's, on the bare faces that join."}, "search": ["the learned potential PET-MAD, with D3's dispersion, relaxed 32 placings, and has a work of separation of 3.02 J/m² for this one", "Ni₃Se₂ ends, before relaxing and in one cell of its face, in NiSe, Ni at 1.1 Å, NiSe at 2.1 Å", "Ni₃Se₂ is chiral, and the search may have laid it in either hand"], "other_endings": [], "bonding": "shortest distance across 2.42 Å (Se–Ir, the film's atom first); contacts within 1.17 times their covalent radii and 0.7 Å of both atoms' shortest: Se–Ir 10.9 per nm² at 2.42–2.59 Å, Ni–Ir 19.1 per nm² at 2.43–2.86 Å", "structure": {"cell_A": [[2.71, 5.42, 0.0], [-5.42, 2.71, 0.0], [0.0, 0.0, 38.4]], "symbols": "Ir Ir Ir Ir Ir Ir Ir Ir Ir Ir Ir Ir Ir Ir Ir Ir Ir Ir Ir Ir Ir Ir Ir Ir Ir Ir Ir Ir Ir Ir Ir Ir Ir Ir Ir Se Ni Ni Ni Se Se Ni Ni Ni Se Se Ni Ni Ni Se Se Ni Ni Ni Se Se Ni Ni Ni Se Se Ni Ni Ni Se", "substrate_atoms": 35, "positions_from_the_learned_potential_A": [[-2.7, 2.7, 7.31], [-1.35, 4.06, 9.13], [-2.71, 2.71, 11.06], [-1.36, 4.07, 12.99], [-2.71, 2.72, 14.9], [-1.36, 4.07, 16.84], [-2.7, 2.7, 18.83], [-2.7, 5.41, 7.31], [-1.35, 6.77, 9.13], [-2.71, 5.42, 11.06], [-1.36, 6.78, 12.99], [-2.71, 5.42, 14.91], [-1.33, 6.78, 16.83], [-2.73, 5.45, 18.65], [-2.7, 8.12, 7.31], [-4.06, 4.06, 9.13], [-2.71, 8.13, 11.06], [-4.07, 4.07, 12.99], [-2.71, 8.13, 14.9], [-4.06, 4.05, 16.83], [-2.69, 8.12, 18.69], [0.01, 2.7, 7.31], [1.36, 4.06, 9.13], [0.0, 2.71, 11.06], [1.36, 4.07, 12.99], [-0.0, 2.71, 14.94], [1.35, 4.09, 16.83], [0.02, 2.71, 18.63], [0.01, 5.41, 7.31], [-1.35, 1.35, 9.13], [0.0, 5.42, 11.06], [-1.36, 1.36, 12.99], [0.0, 5.42, 14.9], [-1.38, 1.35, 16.84], [-0.04, 5.43, 18.79], [-1.31, 6.92, 31.09], [1.77, 4.37, 30.79], [-0.58, 4.88, 29.98], [-0.8, 2.54, 28.9], [1.47, 5.61, 28.9], [-1.09, 6.92, 26.89], [1.92, 4.55, 26.88], [-0.46, 4.87, 25.85], [-0.79, 2.51, 24.85], [1.56, 5.58, 24.79], [-1.05, 6.88, 22.78], [1.98, 4.5, 22.7], [-0.47, 4.82, 21.58], [-1.59, 6.77, 20.51], [1.54, 5.66, 20.77], [0.05, 2.86, 31.09], [-2.29, 3.02, 30.79], [-4.65, 3.52, 29.98], [-2.15, 6.6, 28.9], [-2.6, 4.26, 28.9], [0.26, 2.85, 26.89], [-2.15, 3.2, 26.88], [-4.53, 3.52, 25.85], [-2.16, 6.58, 24.82], [-2.53, 4.26, 24.84], [0.25, 2.87, 22.8], [-2.16, 3.17, 22.87], [-4.51, 3.55, 21.79], [-0.95, 2.49, 20.84], [-2.59, 4.25, 20.76]], "relaxed_positions_A": [[-2.7, 2.7, 7.31], [-1.35, 4.06, 9.13], [-2.71, 2.71, 11.06], [-1.36, 4.07, 12.99], [-2.71, 2.71, 14.9], [-1.35, 4.07, 16.84], [-2.71, 2.67, 18.84], [-2.7, 5.41, 7.31], [-1.35, 6.77, 9.13], [-2.71, 5.42, 11.06], [-1.36, 6.78, 12.99], [-2.71, 5.42, 14.91], [-1.32, 6.78, 16.83], [-2.75, 5.45, 18.65], [-2.7, 8.12, 7.31], [-4.06, 4.06, 9.13], [-2.71, 8.13, 11.06], [-4.07, 4.07, 12.99], [-2.71, 8.12, 14.9], [-4.06, 4.05, 16.82], [-2.7, 8.12, 18.66], [0.01, 2.7, 7.31], [1.36, 4.06, 9.13], [0.0, 2.71, 11.06], [1.36, 4.07, 12.99], [-0.0, 2.71, 14.93], [1.35, 4.08, 16.82], [0.02, 2.7, 18.62], [0.01, 5.41, 7.31], [-1.35, 1.35, 9.13], [0.0, 5.42, 11.06], [-1.36, 1.36, 12.99], [0.0, 5.42, 14.9], [-1.38, 1.35, 16.84], [-0.05, 5.41, 18.78], [-1.31, 6.95, 31.12], [1.77, 4.4, 30.82], [-0.58, 4.9, 30.01], [-0.79, 2.56, 28.93], [1.47, 5.64, 28.93], [-1.09, 6.94, 26.92], [1.92, 4.58, 26.91], [-0.46, 4.9, 25.88], [-0.79, 2.55, 24.89], [1.57, 5.6, 24.82], [-1.03, 6.9, 22.8], [2.01, 4.52, 22.72], [-0.45, 4.82, 21.55], [-1.66, 6.78, 20.53], [1.58, 5.68, 20.78], [0.05, 2.88, 31.12], [-2.29, 3.04, 30.82], [-4.64, 3.55, 30.01], [-2.15, 6.62, 28.93], [-2.6, 4.28, 28.93], [0.27, 2.88, 26.92], [-2.15, 3.22, 26.91], [-4.53, 3.54, 25.88], [-2.15, 6.61, 24.86], [-2.52, 4.29, 24.87], [0.27, 2.9, 22.84], [-2.13, 3.21, 22.86], [-4.5, 3.56, 21.83], [-0.91, 2.51, 20.85], [-2.58, 4.25, 20.77]], "largest_force_eV_per_A": 0.02}, "run_times": ["structure search with the learned potential PET-MAD and D3 (65 atoms): 117 s on 16 vCPUs (AMD EPYC).", "r²SCAN+rVV10 relaxation of a slab in our DFT code, 3 runs (30 to 65 atoms): 26 to 334 s each on 16 vCPUs (Intel Xeon).", "r²SCAN+rVV10 single point of a slab in our DFT code, 3 runs (30 to 65 atoms): 47 to 235 s each on 16 vCPUs (Intel Xeon)."]}